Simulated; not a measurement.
{"material": "amorphous Ge₃₀Se₇₀", "nominal_atomic_percent": {"Ge": 30.0, "Se": 70.0}, "how_its_cells_were_made": "A learned potential (a NEP) cooled 6 melts of about 100 atoms (starting temperature 1200 K) at 0.7 K/ps, under 0.3 GPa, and another, PET-MAD, annealed them. VASP, in r²SCAN+rVV10 without spin, then relaxed each glass's atoms and volume at 0 K. The melts were cooled under a load, which was chosen to bring six trial glasses near their measured densities. So fast a quench leaves more disorder than a real glass has, and the composition may really crystallise or unmix.", "cell": "Number 1 of 6. One cell's values scatter about the glass's.", "atoms_in_the_cell": {"Ge": 30, "Se": 70}, "structure": {"method": "A learned potential's quench, last relaxed in r²SCAN+rVV10 by our DFT code.", "cubic_cell_side_angstrom": 14.703, "positions_angstrom": {"Ge": [[2.21, 3.43, 2.46], [12.59, 0.93, 13.07], [2.97, 9.09, 0.48], [11.42, 2.4, 1.73], [5.13, 0.39, 13.5], [3.7, 0.52, 4.87], [3.84, 11.85, 14.51], [6.28, 12.85, 5.96], [7.91, 1.8, 0.38], [10.39, 3.23, 5.47], [6.17, 9.33, 13.6], [9.04, 8.72, 11.17], [5.0, 4.58, 8.53], [3.0, 4.7, 5.62], [6.07, 6.95, 10.99], [6.19, 5.89, 5.05], [6.18, 3.41, 12.12], [0.44, 6.43, 11.81], [9.77, 12.67, 5.17], [12.74, 9.45, 11.27], [12.03, 3.16, 8.47], [0.88, 13.87, 9.68], [12.76, 12.5, 11.5], [1.93, 5.68, 0.28], [13.04, 12.0, 3.98], [13.51, 3.84, 11.52], [11.08, 9.43, 5.51], [8.59, 4.41, 2.73], [3.9, 13.64, 9.21], [8.8, 10.78, 8.05]], "Se": [[4.93, 3.94, 4.4], [6.9, 3.79, 1.21], [6.38, 0.05, 0.78], [6.46, 14.4, 11.6], [1.76, 0.5, 6.22], [0.56, 3.78, 0.74], [12.65, 10.6, 2.07], [7.97, 6.53, 3.64], [0.34, 13.06, 11.84], [0.27, 4.91, 9.97], [7.85, 13.91, 4.55], [6.18, 2.92, 9.78], [12.44, 5.25, 7.36], [2.57, 10.35, 13.2], [13.45, 5.54, 13.2], [10.33, 5.46, 6.34], [5.08, 7.96, 0.53], [9.94, 12.77, 7.54], [11.6, 7.54, 4.18], [8.47, 8.67, 13.5], [6.6, 10.74, 6.98], [5.85, 14.49, 7.74], [3.15, 10.98, 1.93], [3.38, 1.29, 2.61], [8.11, 2.1, 12.67], [13.57, 1.12, 1.7], [4.31, 12.89, 4.65], [4.76, 7.73, 4.67], [3.74, 5.08, 1.67], [8.04, 7.16, 9.68], [0.47, 12.96, 3.54], [13.38, 8.61, 3.04], [11.2, 7.69, 11.11], [0.2, 0.39, 4.5], [2.63, 0.78, 9.95], [5.21, 12.54, 10.82], [2.95, 3.66, 7.73], [11.57, 13.87, 4.23], [8.7, 10.95, 10.43], [2.18, 12.19, 8.51], [5.19, 9.06, 11.48], [0.3, 8.69, 11.08], [14.15, 2.13, 8.0], [13.01, 10.71, 5.98], [9.65, 0.77, 1.59], [6.55, 5.61, 12.89], [1.1, 7.78, 1.06], [6.21, 11.6, 14.23], [3.17, 7.0, 6.21], [2.61, 6.01, 12.73], [9.45, 10.56, 4.21], [10.66, 4.77, 1.73], [14.57, 1.8, 12.06], [12.2, 2.59, 4.17], [11.27, 14.32, 11.57], [13.73, 14.53, 8.3], [8.34, 2.79, 4.43], [11.42, 2.78, 13.91], [11.32, 3.46, 10.69], [3.09, 13.99, 13.89], [12.62, 11.14, 9.57], [13.12, 14.15, 0.16], [10.3, 1.93, 7.46], [1.07, 4.09, 4.44], [4.16, 6.36, 9.76], [4.3, 2.6, 13.3], [5.44, 1.6, 6.18], [9.99, 8.78, 7.52], [6.9, 5.22, 7.21], [12.31, 10.84, 13.14]]}}, "density": {"method": "The volume that VASP's r²SCAN+rVV10 gave after the learned potential's quench.", "known_error": "It was about 4% under the measured density in 32 chalcogenide glasses and films.", "g_per_cm3": 4.03}, "thermal_conductivity": {"method": "Calculated by the harmonic theory of Allen and Feldman, in r²SCAN+rVV10 without spin, by our plane-wave PAW DFT code. That relaxed the cell's atoms again at its volume, to 0.003 eV/Å, and found its force constants by perturbation theory, at 300 eV and Γ. They were interpolated to 4×4×4 wavevectors, with the long-ranged forces of the Born charges. A mode's diffusivity sums its couplings to the others by the heat flux, and we gave that sum's delta function a Gaussian's standard deviation of 0.41 meV, which is four spacings of the lower half of the modes. The modes have Bose–Einstein statistics, and the structure is frozen at every temperature. Anharmonicity, the long free paths of sound waves, any electrons' heat and a film's interfaces are left out.", "known_error": "It usually reads low, and it failed its check on changes. For about 35 chalcogenide glasses and films at room temperature, it gave a median of about 0.75 of the measured value, and 0.6 to 1.15 for eight in ten. Most bulk selenides read about 0.7, as did Ge₂Sb₂Te₅, the best-measured film, while one laboratory's films and two Te-rich glasses mostly read high. It followed the changes among bulk Ge–Ga–Se glasses, but among like tellurides it did worse than assuming none. Other temperatures are unchecked, and many such glasses soften or crystallise below 600 K.", "at_300_k_w_per_m_k": 0.145, "along_x_y_and_z_at_300_k_w_per_m_k": [0.129, 0.15, 0.155], "by_temperature_w_per_m_k": {"100 K": 0.125, "150 K": 0.135, "200 K": 0.14, "250 K": 0.143, "300 K": 0.145, "400 K": 0.146, "500 K": 0.147, "600 K": 0.148}}, "dielectric_response": {"method": "Perturbation theory in r²SCAN+rVV10 by our DFT code, on one shifted k-point, with the ions' part from the harmonic modes at Γ. One soft mode can dominate that part in a cell.", "known_error": "These weren't checked against measurements, and defect levels in a quenched cell's gap can inflate them. In 99 chalcogenide cells the electronic constant was a median 6% above that of a method in VASP, and the static one 9%.", "electronic_dielectric_constant": 5.89, "static_dielectric_constant": 8.04, "mean_born_charges_e": {"Ge": 2.4, "Se": -1.03}}, "run_times": ["r²SCAN+rVV10 relaxation, perturbation theory with a field and Allen–Feldman sums in our DFT code (100 atoms): 1,570 s on 16 vCPUs (AMD EPYC)."]}